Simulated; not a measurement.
{"formula": "Nb3Ir5", "space_group": "Cmmm", "property": "Mössbauer parameters", "of": {"nucleus": "193Ir"}, "method": {"name": "r²SCAN", "program": "dft", "known_error": "These runs use the DFT code's usual PAW data, as the ground state did."}, "notes": ["The hyperfine field rests on the calculated magnetic order, leaves out its orbital and dipolar parts, which can be as large, and isn't given as a value. It has hardly been tested at this nucleus, and may be several times off.", "Spin–orbit coupling is left out, which can move the gradients at and beside Ir. In our tests it moved some heavy elements' by next to nothing, and Bi's in Bi₂Se₃ by over half.", "The gradients are those of the magnetic state, whose order, uneven filling of the orbitals or slight distortion can give a site a gradient or an asymmetry that the structure's symmetry forbids.", "A range runs over a site's atoms, which the magnetic state makes differ."], "caution": "Some of these results are doubtful; see the notes after them.", "structure": {"cell": {"a": 7.781, "b": 8.01, "c": 3.961}, "sites": [["Nb", "2a", 0, 0, 0], ["Nb", "4j", 0, 0.2676, 0.5], ["Ir", "2b", 0.5, 0, 0], ["Ir", "4e", 0.25, 0.25, 0], ["Ir", "4h", 0.2463, 0, 0.5]], "relaxed_in": "r²SCAN", "starting_structure": "a calculated one from the Alexandria database"}, "values": {"sites": {"Ir1": {"isomer_shift_mm_per_s": 0.56, "quadrupole_splitting_mm_per_s": 0.49, "Vzz_1e21_V_per_m2": 3.1, "asymmetry": 0.38, "Vzz_axis": "along c", "contact_hyperfine_field_T": null}, "Ir2": {"isomer_shift_mm_per_s": 0.8, "quadrupole_splitting_mm_per_s": 0.65, "Vzz_1e21_V_per_m2": 3.9, "asymmetry": {"from": 0.67, "to": 0.71}, "Vzz_axis": "towards a neighbouring Ir", "contact_hyperfine_field_T": null}, "Ir3": {"isomer_shift_mm_per_s": 0.75, "quadrupole_splitting_mm_per_s": null, "contact_hyperfine_field_T": null}}, "mean_isomer_shift_mm_per_s": 0.73}, "ground_state": {"method": "r²SCAN", "program": "dft", "energy_above_hull_meV_per_atom": 58, "magnetic_order": "antiferromagnetic", "kind_of_order_is_decided_in_this_method": false}, "notes_on_the_results": {"notes": ["The parameters are for atoms at rest. Velocities are for the γ ray of 73 keV. The splitting has the sign of eQVzz, for the ground level's tabulated quadrupole moment Q of +751 mb (Stone, IAEA, INDC(NDS)-0833, 2021). A site's number counts its element's sites in the structure's order.", "At Ir1, a coarser mesh of k-points changes the quadrupole splitting by 0.02 mm/s.", "At Ir1 the calculation gives a contact hyperfine field of zero.", "At Ir2, a coarser mesh of k-points changes the quadrupole splitting by 0.04 mm/s.", "At Ir2 the calculation gives a contact hyperfine field of size 0.0 to 5.6 T.", "At Ir3 the calculation gives a quadrupole splitting of +0.05 mm/s, from Vzz = +0.32 along a and η = 0.86 (a coarser mesh of k-points changes it by 0.06 mm/s), with Vzz in 10²¹ V/m². The mesh changes the quadrupole splitting by more than its size, so it isn't given as a value.", "At Ir3 the calculation gives a contact hyperfine field of size 6.7 T.", "By Löwdin's projections in the DFT code, Ir1's d orbitals hold 7.88 electrons, and dxy + dx²−y² − (dxz + dyz)/2 − dz² is −0.01, with z along the axis of Vzz; Ir2's d orbitals hold 7.90 electrons, and dxy + dx²−y² − (dxz + dyz)/2 − dz² is +0.09, with z along the axis of Vzz; Ir3's d orbitals hold 7.91 electrons, and dxy + dx²−y² − (dxz + dyz)/2 − dz² is −0.02, with z along the axis of Vzz. These counts move charge from anions to cations, so they compare only between sites with like neighbours, and to about 0.03 electron. A positive imbalance makes Vzz more positive, but uneven p orbitals, which aren't counted, often outweigh it.", "The isomer shift is against Ir metal, from the density at the nucleus by a straight line that is fitted to the measured shifts of 7 sites. So few sites make the known error itself unsure, and five of them are complex ions, which we calculated in salts of our own choice.", "The remaining notes are on the crystal's structure and ground state.", "The magnetic order is undecided, since the lowest states are too close to rank with confidence. DFT often gives a metal weak moments that the real one lacks, so this one's may not be real."]}, "run_times": {"this_property": ["r²SCAN single point with electric field gradients (16 atoms, 704 k-points, spin-polarised): 4.5 min on 16 vCPUs (Intel Xeon).", "r²SCAN single point with electric field gradients on a coarser k-mesh as a check, 3 runs (16 atoms, 378 k-points, spin-polarised): 77 s to 2.2 min each on 16 vCPUs (Intel Xeon), summing to 5.0 min.", "r²SCAN search for the lowest filling of the orbitals with electric field gradients on a coarser k-mesh as a check (16 atoms, 378 k-points, spin-polarised): 8.7 min on 16 vCPUs (Intel Xeon).", "r²SCAN single point (16 atoms, 420 k-points, spin-polarised): 89 s on 16 vCPUs (AMD EPYC).", "Together these used 5.2 vCPU-hours."]}}